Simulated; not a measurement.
{"formula": "Ag5Cl2F5", "space_group": "P-1", "property": "Bader charges", "method": {"name": "r²SCAN, with Bader's analysis of the density", "program": "our DFT code", "known_error": "In our tests on over 100 crystals, our DFT code's and VASP's mean charges of an element differed by 0.01 e in the median, and by about 0.3 e at most, in perchlorates, where our DFT code's match a calculation with all the electrons."}, "notes": ["Sites are numbered by element in the order of the structure's list, and are given only where an element's atoms differ by 0.05 e or more.", "A Bader charge is not an oxidation state: in a salt it's usually smaller, and in an alloy it also counts how the atoms share the space.", "Our own script averages the atoms' charges, and gives any maximum of the density on a bond between two like atoms of a non-metal or metalloid to those atoms.", "Electrons between the atoms, as in an electride, count as an atom's unless the density has a maximum there.", "The remaining notes are on the crystal's structure and ground state.", "Without a U, r²SCAN can turn an insulating oxide or halide with moments into a metal.", "r²SCAN can give a metal moments that are too large, or that the real one lacks, and can choose the wrong order."], "values": {"mean_charges_e": {"Ag": 0.89, "Cl": -0.46, "F": -0.71}, "charges_of_unlike_sites_e": {"Ag1": 0.94, "Ag2": 0.8, "Ag3": 0.97}, "mean_basin_volumes_Å3": {"Ag": 17.4, "Cl": 23.0, "F": 13.2}}, "structure": {"cell": {"a": 3.543, "b": 5.727, "c": 10.461, "alpha": 75.36, "beta": 76.53, "gamma": 81.63}, "sites": [["Ag", "1a", 0, 0, 0], ["Ag", "2i", 0.1571, 0.4524, 0.1808], ["Ag", "2i", 0.3074, 0.2324, 0.5654], ["Cl", "2i", 0.2642, 0.9145, 0.7774], ["F", "1b", 0, 0, 0.5], ["F", "2i", 0.3436, 0.3086, 0.9417], ["F", "2i", 0.3555, 0.5257, 0.3746]], "relaxed_in": "r²SCAN", "starting_structure": "a calculated one from the Alexandria database"}, "ground_state": {"method": "r²SCAN", "program": "our DFT code", "energy_above_hull_meV_per_atom": 15, "magnetic_order": "ferrimagnetic", "kind_of_order_is_decided_in_this_method": false}, "run_times": {"this_property": ["Our DFT code, r²SCAN single point with Bader charges (12 atoms, 560 k-points, spin-polarised): 2.6 min on 16 vCPUs (Intel Xeon)."]}}